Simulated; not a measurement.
{"material": "YH₂ on α-Ga₂O₃(11-20)", "family": "contacts to zinc oxide and gallium oxide", "design": {"semiconductor": "alpha-Ga2O3", "face": "(11-20)", "contact": "YH2"}, "name": "YH₂ on α-Ga₂O₃(11-20)", "semiconductor": "alpha-Ga2O3", "semiconductor_face": "(11-20)", "contact": "YH2", "contact_structure": "relaxed from COD 9009050", "contact_space_group": "Fm-3m", "spin": "none, so any magnetic order is left out", "terminating_element": null, "segregated_element": null, "method": "Periodic cells of alternating semiconductor and contact, each with two interfaces and its own orientation of the contact, which takes the strain. The learned potential PET-MAD chose each cell's endings and arrangement. Our DFT code then relaxed all but the semiconductor's middle in r²SCAN (PAW, 480 eV). A barrier joins r²SCAN's Fermi level to the bulk's HSE06 band edges through the electrostatic potential in that middle, with spin–orbit coupling in the valence edge. It and the interface energy are means of the cell's two interfaces. The interface energy is against the bulk semiconductor and the strained contact, whose strain energy is the learned potential's, at the chemical potentials given, which are in the middle of any range that is left free, and against the pure element for any added atoms. That with no reservoir has each cell at the potentials that favour it least, of those that the two crystals allow. A relaxation has settled once its forces are under 0.12 eV/Å and the next step promises under 0.03 eV, or once they are under 0.35 eV/Å and two steps have gained under 0.03 eV.", "check_against_measurements": {"summary": "This method failed its comparison with measurements on such contacts. Against published electron barriers of 28 contacts on ZnO and β-Ga₂O₃, it was 0.57 eV off (root mean square), and 0.28 eV too low on average. The difference between two contacts was 0.75 eV off, which is worse than the 0.25 eV of predicting none, as it makes barriers vary with the metal far more than measured ones do. Compounds and interface energies are unchecked. That comparison came before the search was made to favour stoichiometric faces, and a rerun of most of its cases was still worse than predicting none. The calculated gaps of ZnO and β-Ga₂O₃ are only 2.50 and 4.19 eV, against a measured 3.35 (as quoted in Allen's thesis, University of Canterbury, 2008) and 4.88 (as quoted by Mock et al., Physical Review B 96, 245205, 2017), so hole barriers are probably too low. So these values are this method's, and aren't known to be a real contact's.", "properties": {}}, "notes": ["every interface is clean and at 0 K; the search lets the outer 3 to 4 Å of each crystal mix, which for a reactive metal can take up most or all of the contact, as that may be only 11 Å thick", "the search is short and can miss the lowest arrangement, and the barriers have no image lowering or band bending", "the k-mesh is shifted to leave out the zone's centre, so states at a band's very edge aren't sampled; a negative barrier means that the Fermi level lies in the band, and its size is rough", "VASP supplied the band edges' small steps from the k-mesh to the true extrema, and the spin–orbit shift", "in choosing the cells, any more or less O than a stoichiometric face has was priced at whichever end of the semiconductor's range of chemical potentials favours it least"], "caution": "Some of these results are doubtful; see the notes after them.", "electron_barrier_eV": 0.01, "hole_barrier_eV": 4.61, "hse06_band_gap_eV": 4.62, "interface_energy_J_per_m2": -4.95, "interface_energy_with_no_reservoir_J_per_m2": -1.21, "values_are": "means over the cells", "cells_without_a_result": 0, "barrier_standard_error_eV": 0.61, "barrier_standard_error_is": "from the difference between a cell's two interfaces", "chemical_potentials_against_the_elements_eV": {"Ga": -2.59, "O": -1.72, "Y": -1.22, "H": -0.61}, "cells": [{"contact_face": "(110)", "contact_strains_percent": [5.5, -4.2], "area_angstrom2": 38.7, "formula": "H23Ga32O56Y15", "electron_barrier_eV": 0.01, "hole_barrier_eV": 4.61, "interface_energy_J_per_m2": -4.95, "rough_electron_barriers_at_the_semiconductors_upper_and_lower_faces_from_the_field_in_its_middle_eV": [-0.6, 0.62], "depth_of_the_deepest_atom_whose_bonding_differs_from_the_bulks_angstrom": 4.3, "k_mesh": [6, 4, 1], "largest_force_eV_per_angstrom": 0.179, "relaxation_settled": true, "thickest_mixed_layer_angstrom": 3.1, "contact_atoms": 38, "contact_atoms_over_3.6_angstrom_from_the_semiconductors": 8, "structure_from_the_learned_potential": {"lattice_angstrom": [[5.325, 0.0, 0.0], [0.659, 7.264, 0.0], [-1.626, 1.401, 34.446]], "species": ["H", "H", "H", "H", "Y", "O", "Y", "O", "H", "O", "Y", "O", "Y", "Y", "O", "O", "O", "Ga", "Ga", "Ga", "Ga", "O", "O", "O", "O", "O", "O", "Ga", "Ga", "Ga", "Ga", "O", "O", "O", "O", "O", "O", "Ga", "Ga", "Ga", "Ga", "O", "O", "O", "O", "O", "O", "Ga", "Ga", "Ga", "Ga", "O", "O", "O", "O", "O", "O", "Ga", "Ga", "Ga", "Ga", "O", "O", "O", "O", "O", "O", "Ga", "Ga", "Ga", "Ga", "O", "O", "O", "O", "O", "O", "Ga", "Ga", "Ga", "Ga", "O", "O", "O", "O", "O", "O", "Ga", "Ga", "Ga", "Ga", "O", "O", "O", "H", "O", "O", "Y", "Y", "Y", "H", "O", "O", "H", "H", "Y", "Y", "Y", "H", "H", "H", "H", "H", "H", "Y", "Y", "H", "H", "H", "H", "Y", "Y", "H", "H", "H", "H"], "cartesian_positions_angstrom": [[3.197, -0.084, -16.201], [4.341, 3.822, -14.909], [1.024, 5.288, -14.218], [4.831, 0.347, -14.328], [4.188, 5.838, -14.228], [2.106, 0.243, -13.898], [3.466, 2.035, -14.022], [1.463, 2.906, -13.501], [5.684, 6.316, -12.512], [3.58, 4.919, -12.304], [0.844, 1.131, -12.211], [4.007, 1.346, -12.052], [1.503, 4.517, -11.912], [4.224, 6.716, -11.017], [1.234, 2.692, -10.634], [2.094, 6.785, -10.7], [5.54, 5.241, -9.902], [1.98, 2.14, -9.046], [1.582, 6.252, -8.938], [4.26, 1.173, -8.654], [4.609, 4.532, -8.486], [0.851, 0.706, -8.154], [2.988, 5.338, -8.131], [4.762, 2.85, -7.908], [5.748, 5.498, -7.285], [3.528, 0.672, -6.952], [2.11, 2.884, -7.105], [1.597, 1.088, -6.285], [1.907, 4.658, -6.305], [3.968, 2.574, -6.168], [4.333, 6.253, -6.14], [3.831, 4.395, -5.572], [2.403, 6.537, -5.597], [5.475, 1.806, -5.287], [2.814, 1.82, -4.746], [1.173, 4.336, -4.566], [5.114, 6.552, -4.483], [1.357, 2.582, -3.738], [4.298, 1.05, -3.738], [4.627, 4.682, -3.738], [1.687, 6.214, -3.738], [0.873, 0.713, -2.982], [4.781, 2.919, -2.982], [3.157, 5.448, -2.76], [5.819, 5.448, -2.225], [3.536, 0.713, -2.003], [2.119, 2.919, -2.003], [4.349, 6.214, -1.246], [1.965, 4.682, -1.246], [1.635, 1.05, -1.246], [4.019, 2.582, -1.246], [3.865, 4.345, -0.489], [2.449, 6.551, -0.489], [5.49, 1.816, -0.267], [2.827, 1.816, 0.267], [1.203, 4.345, 0.489], [5.111, 6.551, 0.489], [1.357, 2.582, 1.246], [4.298, 1.05, 1.246], [4.627, 4.682, 1.246], [1.687, 6.214, 1.246], [0.873, 0.713, 2.003], [4.781, 2.919, 2.003], [3.157, 5.448, 2.225], [0.494, 5.448, 2.76], [3.536, 0.713, 2.982], [2.119, 2.919, 2.982], [4.349, 6.214, 3.738], [1.965, 4.682, 3.738], [1.635, 1.05, 3.738], [4.019, 2.582, 3.738], [3.863, 4.342, 4.497], [2.469, 6.56, 4.532], [5.488, 1.802, 4.748], [2.828, 1.813, 5.285], [1.218, 4.362, 5.521], [5.156, 6.529, 5.515], [1.338, 2.58, 6.201], [4.624, 4.706, 6.186], [4.299, 1.024, 6.214], [1.741, 6.217, 6.284], [4.779, 2.967, 6.963], [0.865, 0.729, 7.075], [3.238, 5.533, 7.222], [0.654, 5.492, 7.932], [3.594, 0.741, 8.001], [2.029, 2.897, 8.003], [3.95, 2.58, 8.585], [4.374, 6.216, 8.7], [1.437, 1.196, 8.822], [1.92, 4.56, 8.93], [3.794, 4.4, 9.309], [5.317, 2.0, 9.838], [2.745, 7.028, 9.88], [2.815, 2.27, 10.071], [5.262, 6.289, 10.53], [1.615, 4.262, 10.84], [3.823, 0.898, 11.151], [4.751, 4.146, 11.207], [1.822, 6.321, 11.765], [1.886, 1.158, 12.301], [4.191, 2.496, 12.658], [3.414, 5.162, 12.81], [4.758, -0.056, 13.045], [0.655, 4.875, 12.962], [2.168, 3.349, 13.183], [4.43, 1.498, 14.72], [4.848, 5.275, 14.69], [3.768, 7.034, 15.045], [3.533, 3.489, 15.018], [0.488, 3.254, 14.786], [0.834, 6.973, 15.117], [2.186, 1.831, 14.82], [1.828, 4.883, 14.956], [1.968, 3.343, 16.542], [2.327, 7.064, 16.626], [0.367, 1.639, 16.529], [0.653, 5.163, 16.79], [3.429, 5.133, 16.8], [3.297, 1.543, 16.671], [4.73, 5.166, 18.701], [4.668, 1.511, 18.556], [3.363, 3.35, 18.447], [3.8, 7.061, 18.284], [1.008, 6.79, 18.514], [0.671, 3.399, 18.429]]}, "structure_relaxed_in_r2scan": {"lattice_angstrom": [[5.325, 0.0, 0.0], [0.659, 7.264, 0.0], [-1.461, 1.649, 34.372]], "species": ["H", "H", "H", "H", "Y", "O", "Y", "O", "H", "O", "Y", "O", "Y", "Y", "O", "O", "O", "Ga", "Ga", "Ga", "Ga", "O", "O", "O", "O", "O", "O", "Ga", "Ga", "Ga", "Ga", "O", "O", "O", "O", "O", "O", "Ga", "Ga", "Ga", "Ga", "O", "O", "O", "O", "O", "O", "Ga", "Ga", "Ga", "Ga", "O", "O", "O", "O", "O", "O", "Ga", "Ga", "Ga", "Ga", "O", "O", "O", "O", "O", "O", "Ga", "Ga", "Ga", "Ga", "O", "O", "O", "O", "O", "O", "Ga", "Ga", "Ga", "Ga", "O", "O", "O", "O", "O", "O", "Ga", "Ga", "Ga", "Ga", "O", "O", "O", "H", "O", "O", "Y", "Y", "Y", "H", "O", "O", "H", "H", "Y", "Y", "Y", "H", "H", "H", "H", "H", "H", "Y", "Y", "H", "H", "H", "H", "Y", "Y", "H", "H", "H", "H"], "cartesian_positions_angstrom": [[3.084, -0.172, -16.326], [4.188, 3.693, -14.842], [0.843, 5.158, -14.289], [4.634, 0.213, -14.324], [3.997, 5.702, -14.184], [1.9, 0.081, -14.015], [3.236, 1.918, -14.012], [1.216, 2.717, -13.617], [5.451, 6.088, -12.504], [3.331, 4.723, -12.356], [0.607, 0.863, -12.295], [3.729, 1.054, -12.106], [1.254, 4.298, -11.933], [4.045, 6.5, -10.932], [0.916, 2.436, -10.838], [1.922, 6.614, -10.724], [5.403, 5.024, -9.897], [1.952, 2.215, -9.277], [1.354, 6.252, -8.919], [4.202, 1.084, -8.706], [4.44, 4.425, -8.45], [0.958, 0.694, -8.156], [2.873, 5.348, -8.094], [4.746, 2.777, -7.859], [5.636, 5.464, -7.271], [3.487, 0.681, -6.901], [2.093, 2.92, -6.881], [1.546, 1.109, -6.37], [1.847, 4.678, -6.306], [3.908, 2.562, -6.147], [4.282, 6.265, -6.12], [3.849, 4.41, -5.5], [2.356, 6.533, -5.562], [5.461, 1.808, -5.243], [2.813, 1.792, -4.65], [1.177, 4.362, -4.496], [5.094, 6.552, -4.448], [1.357, 2.582, -3.738], [4.298, 1.05, -3.738], [4.627, 4.682, -3.738], [1.687, 6.214, -3.738], [0.873, 0.713, -2.982], [4.781, 2.919, -2.982], [3.157, 5.448, -2.76], [5.819, 5.448, -2.225], [3.536, 0.713, -2.003], [2.119, 2.919, -2.003], [4.349, 6.214, -1.246], [1.965, 4.682, -1.246], [1.635, 1.05, -1.246], [4.019, 2.582, -1.246], [3.865, 4.345, -0.489], [2.449, 6.551, -0.489], [5.49, 1.816, -0.267], [2.827, 1.816, 0.267], [1.203, 4.345, 0.489], [5.111, 6.551, 0.489], [1.357, 2.582, 1.246], [4.298, 1.05, 1.246], [4.627, 4.682, 1.246], [1.687, 6.214, 1.246], [0.873, 0.713, 2.003], [4.781, 2.919, 2.003], [3.157, 5.448, 2.225], [0.494, 5.448, 2.76], [3.536, 0.713, 2.982], [2.119, 2.919, 2.982], [4.349, 6.214, 3.738], [1.965, 4.682, 3.738], [1.635, 1.05, 3.738], [4.019, 2.582, 3.738], [3.866, 4.346, 4.48], [2.468, 6.556, 4.514], [5.486, 1.798, 4.724], [2.819, 1.81, 5.254], [1.218, 4.355, 5.499], [5.158, 6.533, 5.485], [1.326, 2.572, 6.199], [4.637, 4.706, 6.193], [4.292, 1.016, 6.206], [1.737, 6.23, 6.292], [4.748, 2.95, 6.922], [0.857, 0.741, 7.058], [3.241, 5.542, 7.176], [0.617, 5.47, 7.864], [3.591, 0.73, 7.947], [1.988, 2.918, 7.956], [3.9, 2.564, 8.553], [4.332, 6.214, 8.7], [1.405, 1.224, 8.863], [1.878, 4.565, 8.932], [3.758, 4.363, 9.275], [5.231, 1.983, 9.813], [2.69, 6.948, 9.792], [2.671, 2.126, 9.937], [5.225, 6.29, 10.463], [1.562, 4.25, 10.776], [3.743, 0.862, 11.169], [4.72, 4.133, 11.208], [1.766, 6.328, 11.784], [1.764, 1.185, 12.162], [4.056, 2.483, 12.574], [3.386, 5.179, 12.721], [4.81, 0.022, 12.931], [0.589, 4.878, 12.905], [2.114, 3.375, 13.169], [4.38, 1.531, 14.695], [4.79, 5.277, 14.693], [3.694, 7.073, 14.863], [3.453, 3.502, 14.94], [0.437, 3.249, 14.653], [0.777, 6.982, 15.029], [2.112, 1.798, 14.77], [1.739, 4.917, 14.846], [1.911, 3.363, 16.536], [2.284, 7.102, 16.543], [0.3, 1.68, 16.449], [0.689, 5.251, 16.735], [3.41, 5.178, 16.665], [3.287, 1.56, 16.562], [4.661, 5.237, 18.586], [4.618, 1.587, 18.458], [3.287, 3.451, 18.367], [3.732, 7.115, 18.177], [0.995, 6.886, 18.401], [0.61, 3.48, 18.33]]}}], "notes_on_the_results": {"notes": ["in cell 1 one or more of the contact's atoms have at least four O neighbours, as in their oxide, which the mixed layer's thickness can miss; the barrier is that of this reacted interface", "in cell 1 the two interfaces together hold much more O than the semiconductor's formula gives, as the search could add and remove atoms; a real contact with less O to draw on could have another barrier", "at electron barriers under 0.27 eV the Fermi level is inside r²SCAN's own conduction band, whose electrons may hold the barrier up", "in its cell the two crystals have mixed, so the interface isn't abrupt: the barrier there is that of the mixed layer found, and not of the contact's own crystal and face, and the interface energy includes the heat of that reaction, as far as this thin cell and short search let it go", "the search could add or remove atoms at the chemical potentials given, as if from a reservoir, and the interface energy includes what that gained; had the two crystals been their only source, with pure elements left over, the same cells would give −1.21 J/m², or less if those elements reacted in turn"]}, "run_times": ["structure search with the learned potential PET-MAD (126 atoms): 625 s on 16 vCPUs (Intel Xeon).", "r²SCAN relaxation in our DFT code (126 atoms): 244 s on 16 vCPUs (Intel Xeon).", "r²SCAN single point in our DFT code (126 atoms): 299 s on 16 vCPUs (Intel Xeon)."]}